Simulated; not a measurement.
{"formula": "ZnS", "space_group": "P3m1", "property": "effective masses", "method": {"name": "r²SCAN without spin–orbit coupling or phonons, as the bare bands' conductivity masses, averaged over each edge's carriers at 300 K", "program": "The DFT code and BoltzTraP2 26.3.1", "known_error": "In our tests against HSE06 with spin–orbit coupling, r²SCAN's mean masses were 8% off for the electrons of 12 semiconductors and 13% off for the holes of nine, which were mostly too light."}, "notes": ["A carrier's mass is the harmonic mean over directions.", "The distance to the next band is the least at one k-point, among the states within 0.1 eV of the edge.", "Spin–orbit coupling splits a degenerate valence top, and can make the holes' density-of-states mass lighter.", "The remaining notes are on the crystal's structure and ground state.", "The gap in r²SCAN is typically 20 to 30% too narrow, by our tests."], "structure": {"cell": {"a": 3.81, "c": 62.288}, "sites": [["Zn", "1a", 0, 0, 0], ["Zn", "1a", 0, 0, 0.1001], ["Zn", "1a", 0, 0, 0.2001], ["Zn", "1a", 0, 0, 0.3002], ["Zn", "1a", 0, 0, 0.5001], ["Zn", "1a", 0, 0, 0.6501], ["Zn", "1a", 0, 0, 0.8], ["Zn", "1b", "1/3", "2/3", 0.1501], ["Zn", "1b", "1/3", "2/3", 0.3501], ["Zn", "1b", "1/3", "2/3", 0.4502], ["Zn", "1b", "1/3", "2/3", 0.6001], ["Zn", "1b", "1/3", "2/3", 0.7001], ["Zn", "1b", "1/3", "2/3", 0.85], ["Zn", "1b", "1/3", "2/3", 0.9501], ["Zn", "1c", "2/3", "1/3", 0.05], ["Zn", "1c", "2/3", "1/3", 0.2501], ["Zn", "1c", "2/3", "1/3", 0.4002], ["Zn", "1c", "2/3", "1/3", 0.5501], ["Zn", "1c", "2/3", "1/3", 0.7501], ["Zn", "1c", "2/3", "1/3", 0.9], ["S", "1a", 0, 0, 0.0375], ["S", "1a", 0, 0, 0.1375], ["S", "1a", 0, 0, 0.2376], ["S", "1a", 0, 0, 0.3376], ["S", "1a", 0, 0, 0.5376], ["S", "1a", 0, 0, 0.6876], ["S", "1a", 0, 0, 0.8375], ["S", "1b", "1/3", "2/3", 0.1876], ["S", "1b", "1/3", "2/3", 0.3876], ["S", "1b", "1/3", "2/3", 0.4876], ["S", "1b", "1/3", "2/3", 0.6375], ["S", "1b", "1/3", "2/3", 0.7376], ["S", "1b", "1/3", "2/3", 0.8875], ["S", "1b", "1/3", "2/3", 0.9875], ["S", "1c", "2/3", "1/3", 0.0876], ["S", "1c", "2/3", "1/3", 0.2877], ["S", "1c", "2/3", "1/3", 0.4377], ["S", "1c", "2/3", "1/3", 0.5876], ["S", "1c", "2/3", "1/3", 0.7875], ["S", "1c", "2/3", "1/3", 0.9375]], "relaxed_in": "r²SCAN", "starting_structure": "a calculated one from the Materials Project"}, "values": {"electron_mass_mₑ": 0.22, "electron_masses_by_direction_mₑ": {"in the ab plane": 0.21, "along c": 0.26}, "electron_density_of_states_mass_mₑ": 0.2, "effective_density_of_conduction_states_at_300_K_per_cm3": 2.3e+18, "conduction_bottom_at": "Γ", "distance_to_the_next_conduction_band_eV": 0.02, "hole_mass_mₑ": 1.3, "hole_masses_by_direction_mₑ": {"in the ab plane": 1.1, "along c": 2.2}, "hole_density_of_states_mass_mₑ": 1.8, "effective_density_of_valence_states_at_300_K_per_cm3": 6.2e+19, "valence_top_at": "Γ", "distance_to_the_next_valence_band_eV": 0.0}, "measured": ["Measured on ZnS (phase not stated): electron mass 0.27 m_e (300 K, zincblende and wurtzite not distinguished).", "Measured on ZnS (wurtzite, P63mc): electron mass 0.28 m_e (in the basal plane).", "Measured on ZnS (wurtzite, P63mc): electron mass 0.28 m_e (along c).", "Measured on ZnS (phase not stated): electron mass 0.28 m_e (at Γ).", "Measured on ZnS (wurtzite, P63mc): electron mass 0.27 m_e (in the basal plane).", "Measured on ZnS (F-43m): electron mass 0.2 m_e (infrared cyclotron resonance in pulsed fields).", "Measured on ZnS (phase not stated): hole mass 0.58 m_e.", "Measured on ZnS (α, P63mc): hole mass 0.5 m_e (in the basal plane).", "Measured on ZnS (phase not stated): hole mass 1.4 m_e (along c).", "Measured on ZnS (phase not stated): hole mass 0.59 m_e.", "Measured on ZnS (P63mc): hole mass 1.4 m_e (along c, top).", "Measured on ZnS (phase not stated): hole mass 0.57 m_e (average weighted mass).", "Measured on ZnS (wurtzite, P63mc): hole mass 1.4 m_e (along c)."], "ground_state": {"method": "r²SCAN", "program": "dft", "energy_above_hull_meV_per_atom": 0, "magnetic_order": "none"}, "notes_on_the_results": {"notes": ["Two bands meet at the valence top, to within 5 meV."]}, "run_times": {"this_property": ["r²SCAN single point with band energies, 8 runs (40 atoms, 36 k-points): from 25 s (bands at 16 k-points) to 2.6 min (bands at 160 k-points) on 16 vCPUs (AMD EPYC), summing to 11 min.", "BoltzTraP2, band interpolation and Boltzmann transport (40 atoms, 29 bands, 131 irreducible k-points): 28 s on 4 vCPUs (Intel Xeon).", "Together these used 3.0 vCPU-hours."]}}